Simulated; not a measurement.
{"formula": "PtSi", "space_group": "P6_3/mmc", "property": "relaxed structure and formation energy", "method": {"name": "r²SCAN", "program": "our DFT code", "known_error": "On alloys and other crystals with few anions or none in our tests, it missed measured formation enthalpies by 0.05 eV per atom and volumes by 1.5% on average. Its competing phases and elements may have used one too. Put on one zero, their energies agreed within 0.13 meV per atom in nine of ten, but about one magnetic run in fifty ended in another state."}, "notes": ["A learned potential took the relaxation's first steps, and DFT finished it. No distortion of lower symmetry was looked for, except any that an order of spins or orbitals brings, so the crystal may be unstable against one.", "The values with spin–orbit coupling rest on a further run, with no atom moved. All the others leave it out. In our tests on six compounds, our DFT code and VASP differed by 0.01 eV per atom on average in the coupling's effect on the formation energy.", "The hull is built from a list of measured and predicted phases of these elements, in the same method. Most of those were relaxed by a learned potential and then loosely by DFT, which in a few left the potential's cell as it was.", "In our tests the cohesive energies of 22 transition metals missed by 0.4 eV per atom on average, and a compound carries its elements' errors in proportion.", "The states at the Fermi level are averaged over about 0.1 eV.", "The formation energy is relative to fcc Pt and diamond Si."], "structure": {"cell": {"a": 3.716, "c": 5.292}, "sites": [["Pt", "2a", 0, 0, 0], ["Si", "2c", "1/3", "2/3", 0.25]], "relaxed_in": "r²SCAN", "before_relaxation": {"source": "a calculated one from the Alexandria database", "space_group": "P6_3/mmc", "cell": {"a": 3.737, "c": 5.326}, "sites": [["Pt", "2a", 0, 0, 0], ["Si", "2c", "1/3", "2/3", 0.25]]}}, "values": {"formation_energy_eV_per_atom": -0.593, "energy_above_hull_meV_per_atom": 97, "cohesive_energy_eV_per_atom": 5.77, "band_gap_eV": 0.0, "states_at_fermi_level_per_eV_per_atom": 0.31, "unenhanced_sommerfeld_coefficient_mJ_per_K2_per_mol_of_atoms": 0.73, "density_g_per_cm3": 11.71, "volume_Å3_per_atom": 15.83, "magnetic_order": "none", "formation_energy_with_spin_orbit_eV_per_atom": -0.572, "band_gap_with_spin_orbit_eV": 0.0, "states_at_fermi_level_with_spin_orbit_per_eV_per_atom": 0.31, "dimensions_of_bonding": 3, "is_polar": false, "nearest_neighbours_Å": {"Pt–Si": 2.52}, "neighbours": {"Pt": "6 Si at 2.52 Å and 2 Pt at 2.65 Å", "Si": "6 Pt at 2.52 Å [distorted trigonal prism]"}, "shortest_distances_of_other_pairs_Å": {"Si–Si": 3.41}, "lowest_mixture_of_other_formulas": [{"formula": "Pt6Si5", "space_group": "P2_1/m", "share_of_atoms": 0.688, "formation_energy_eV_per_atom": -0.713, "structure_is_from": "the Materials Project"}, {"formula": "Pt2Si3", "space_group": "Pnma", "share_of_atoms": 0.312, "formation_energy_eV_per_atom": -0.538, "structure_is_by_analogy": true}], "energy_above_that_mixture_meV_per_atom": 65}, "measured": ["Measured on PtSi (phase not stated): band gap 0 eV (metallic, no gap).", "Measured on PtSi (B31, Pnma): band gap 0 eV (a metal, no gap).", "Measured on PtSi (MnP type, Pnma): density 12.394 g/cm³ (X-ray density).", "Measured on PtSi (Pnma): density 12.4 g/cm³ (300 K).", "Measured on SiPt (Pnma): formation enthalpy -120 kJ/mol (298.15 K).", "Measured on SiPt (Pnma): volume 14.79 Å³/atom (diffraction).", "Measured on SiPt (Pnma): volume 14.95 Å³/atom (diffraction)."], "notes_on_the_results": {"notes": ["The crystal lies 97 meV per atom above another structure of this formula, a measured one (COD 2106969) in space group Pnma. That structure has a formation energy of −0.690 eV per atom and 15.1 Å³ per atom, and is listed with 8 atoms in its primitive cell. On its own mesh of k-points, that structure's gap is zero in r²SCAN.", "The relaxed crystal is itself among the listed phases, one built by analogy with a form of PtSn.", "No lower state came from starting with parallel spins."]}, "run_times": {"relaxation_and_ground_state": ["The learned potential PET-MAD, first guess at the structure, which DFT may not use (4 atoms): 9 s on 4 vCPUs (Intel Xeon).", "Our DFT code, r²SCAN single point, 4 runs (4 atoms): from 6 s (700 k-points, light settings) to 7 s (700 k-points, spin-polarised, light settings) on 4 vCPUs (AMD EPYC), summing to 26 s.", "Our DFT code, r²SCAN relaxation (4 atoms, 700 k-points, 5 steps): 9 s on 4 vCPUs (AMD EPYC).", "Our DFT code, r²SCAN relaxation (4 atoms, 4,212 k-points, 6 steps): 12 s on 16 vCPUs (AMD EPYC).", "Our DFT code, r²SCAN single point with band energies (4 atoms, 968 k-points, bands at 268 k-points): 8 s on 4 vCPUs (AMD EPYC).", "Our DFT code, r²SCAN single point with density of states (4 atoms, 2,816 k-points): 11 s on 4 vCPUs (AMD EPYC).", "Our DFT code, r²SCAN+SOC single point with density of states (4 atoms, 2,816 k-points): 14 s on 16 vCPUs (AMD EPYC).", "Together these used 11 vCPU-minutes."]}}